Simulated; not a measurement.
{"formula": "SrMg2In2", "space_group": "I4/mmm", "property": "orbital make-up of the electronic states", "method": {"name": "r²SCAN, with Löwdin's projections of the states", "program": "our DFT code", "known_error": "In our tests on 61 crystals, our DFT code and VASP agreed within 0.05 eV on a centre and 1 point on a share nine times in ten, but another choice of orbitals often changes a share by 10 to 60% of itself, and typically moves a centre by 0.1 eV, or by 0.3 for an early metal's d and 0.7 for a metal's p."}, "notes": ["Our DFT code projects the states on free atoms' orbitals, made orthogonal by Löwdin's method, and our own script averages over energy, so counts and shares are approximate.", "A shell's centre is the mean energy of the middle 80% of its filled states, over all its element's atoms, and its marks are the means around their 10% and 90% points. Its count includes its share of the bonds, so a formally empty shell has one too.", "Energies are from the Fermi level, and states are counted down to −17 eV. A shell may have gaps between its marks, so its centre is a mean and needn't be a level. Weight in a distant band can pull a mark far out, and the centre too.", "Densities of states are of both spins, and are converged to about 5%, except beside narrow peaks and in dips. Those at the Fermi level are averaged over about 0.1 eV, so beside a steep edge they take in its tail.", "The rest of the states lies in shells that aren't named, such as most elements' outer s, or in no orbital, as between the atoms. Most metals' empty p shells aren't projected on, so their neighbours' counts and shares take in part of that weight.", "The empty d shell of Sr is projected on for the shares, and not for the counts.", "The d shell of Sr is wide enough to take in part of the neighbours' states, so its weight at the Fermi level can be too high.", "These states are calculated without spin–orbit coupling, which would split In 5p."], "structure": {"cell": {"a": 4.699, "c": 12.736}, "sites": [["Sr", "2a", 0, 0, 0], ["Mg", "4d", 0, 0.5, 0.25], ["In", "4e", 0, 0, 0.3888]], "relaxed_in": "r²SCAN", "starting_structure": "a calculated one from the Materials Project"}, "values": {"filled_shells": {"In 5s": {"electrons_per_atom": 1.5, "centre_eV": -5.53, "lower_mark_eV": -7.0, "upper_mark_eV": -2.0}, "In 5p": {"electrons_per_atom": 3.3, "centre_eV": -1.61, "lower_mark_eV": -4.3, "upper_mark_eV": -0.3}}, "states_at_the_fermi_level_per_eV_per_atom": 0.53, "mean_states_per_eV_per_atom_in_ranges_from_the_fermi_level": {"−1.5 to 0 eV": 0.57, "−0.3 to 0 eV": 0.6, "0 to 0.3 eV": 0.38, "0 to 1.5 eV": 0.32}, "shares_at_the_fermi_level_percent": {"In 5p": 69, "Sr 4d": 19, "In 5s": 3, "the rest": 10}, "states_at_the_fermi_level_per_eV_per_atom_of_its_element": {"Sr 4d": 0.51, "In 5s": 0.035, "In 5p": 0.92}}, "ground_state": {"method": "r²SCAN", "program": "our DFT code", "energy_above_hull_meV_per_atom": 0, "magnetic_order": "none"}, "notes_on_the_results": {"notes": ["Within 1.5 eV of the Fermi level the density of states, per eV and atom and averaged over about 0.1 eV, is highest (0.66) at −0.70 eV. Within 1.5 eV of the Fermi level it is lowest (0.22) at +0.50 eV."]}, "run_times": {"this_property": ["Our DFT code, r²SCAN single point with density of states, 2 runs (5 atoms, 8×8×8 k-mesh, 15×15×15 k-mesh for the density of states): 33 to 34 s each on 4 vCPUs (AMD EPYC).", "Of these, the runs added for the analysis of the shells (methods run: r²SCAN) used 2.3 vCPU-minutes.", "Of these, the runs added for the analysis of the Fermi level (methods run: r²SCAN) used 2.2 vCPU-minutes.", "A calculation may also rest on runs that weren't added for it."]}}